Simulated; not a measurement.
{"formula": "RbAgO", "space_group": "I4/mmm", "property": "lattice thermal conductivity", "of": {"temperature_K": 300}, "method": {"name": "the phonons' Boltzmann equation with three-phonon, four-phonon and isotope scattering, and wave-like tunnelling between branches, on forces from r²SCAN", "program": "The DFT code, phono3py 4.13 and FourPhonon 1.3, with our own scripts for the force constants", "known_error": "In our test of r²SCAN near 300 K on 44 crystals that are bonded in three dimensions, it lay typically 13% above single crystals' measured values and 50% above polycrystals', and one in ten was off by a factor of 2."}, "notes": ["The conductivity is a mean over directions, for the perfect lattice as it is at 0 K, whether or not that survives to this temperature.", "The force constants were fitted to the forces in 76 randomly displaced supercells, with Born charges found by perturbation theory with r²SCAN.", "The strongest bonds set the cubic forces' share, which says little of a loosely held atom.", "The carriers' medians are weighted by the heat that each mode carries, and that of the free path needn't be the product of the other two. These medians follow whichever modes still carry the heat, so more scattering can raise them.", "Branches are counted from the lowest at each wavevector.", "The phonons' mesh has 550 wavevectors, and a listed mode's share of the heat is that of all its equivalent wavevectors together. The modes nearest Γ also stand for the longer waves that the mesh misses, so their shares, and those of the lowest frequencies, depend on the mesh.", "Tunnelling between branches is in the conductivity, and is left out of the shares of the heat and of the medians.", "Wavevectors q are in the reciprocal axes of the conventional cell.", "The remaining notes are on the crystal's structure and ground state.", "r²SCAN puts Cu's and Ag's filled d levels too high, so such a compound's gap is typically 0.8 to 1.5 eV too narrow, and can close."], "values": {"conductivity_W_per_m_K": 1.9, "conductivity_by_axis_W_per_m_K": {"a": 1.9, "b": 1.9, "c": 2.0}, "isotopically_pure_conductivity_W_per_m_K": 1.9, "conductivity_in_100_nm_grains_W_per_m_K": 1.5, "conductivity_by_axis_within_one_100_nm_grain_W_per_m_K": {"a": 1.4, "b": 1.4, "c": 1.5}, "frequency_below_which_heat_is_carried_in_100_nm_grains_cm-1": {"50%": 38, "90%": 80}, "percent_of_heat_by_the_lowest_three_branches_in_100_nm_grains": 63, "lattice_thermal_diffusivity_mm2_per_s": 1.3, "isochoric_heat_capacity_MJ_per_m3_K": 1.54, "heat_carriers": {"median_free_path_nm": 21, "median_speed_km_per_s": 1.4, "median_lifetime_ps": 12, "percent_of_heat_capacity_that_carries_half_the_heat": 1.8}, "frequency_below_which_heat_is_carried_cm-1": {"50%": 32, "90%": 75}, "percent_of_heat_by_frequency_cm-1": {"0 to 10": 8, "10 to 20": 15, "20 to 30": 22, "30 to 40": 20, "40 to 50": 10, "50 to 60": 8, "60 to 70": 5, "70 to 80": 4, "80 to 90": 3, "90 to 100": 2, "over 100": 3}, "percent_of_heat_by_branch": {"1": 29, "2": 22, "3": 21, "4": 6, "5": 4, "6": 3, "7 to 36": 16}, "modes_that_carry_the_most_heat": [{"branch": 3, "at": "q = (1/5, 0, 1/11)", "equivalent_wavevectors": 8, "frequency_cm-1": 24, "speed_km_per_s": 2.8, "lifetime_ps": 29, "percent_of_heat": 4.2}, {"branch": 3, "at": "q = (1/5, 0, 0)", "equivalent_wavevectors": 4, "frequency_cm-1": 21, "speed_km_per_s": 3.1, "lifetime_ps": 33, "percent_of_heat": 3.6}, {"branch": 1, "at": "q = (1/5, 0, 0)", "equivalent_wavevectors": 4, "frequency_cm-1": 8, "speed_km_per_s": 1.2, "lifetime_ps": 190, "percent_of_heat": 3.6}, {"branch": 1, "at": "q = (0, 0, 1/11)", "equivalent_wavevectors": 2, "frequency_cm-1": 6, "speed_km_per_s": 1.2, "lifetime_ps": 340, "percent_of_heat": 2.1}, {"branch": 2, "at": "q = (0, 0, 1/11)", "equivalent_wavevectors": 2, "frequency_cm-1": 6, "speed_km_per_s": 1.2, "lifetime_ps": 340, "percent_of_heat": 2.1}, {"branch": 1, "at": "q = (1/5, 1/5, 1/11)", "equivalent_wavevectors": 8, "frequency_cm-1": 17, "speed_km_per_s": 1.6, "lifetime_ps": 49, "percent_of_heat": 2.0}, {"branch": 3, "at": "q = (1/5, 1/5, 1/11)", "equivalent_wavevectors": 8, "frequency_cm-1": 32, "speed_km_per_s": 2.9, "lifetime_ps": 12, "percent_of_heat": 1.7}, {"branch": 1, "at": "q = (1/5, 0, 1/11)", "equivalent_wavevectors": 8, "frequency_cm-1": 14, "speed_km_per_s": 1.7, "lifetime_ps": 29, "percent_of_heat": 1.6}], "heat_capacity_weighted_anharmonic_linewidth_percent_of_frequency": 2.8, "cubic_forces_at_classical_thermal_displacements_percent_of_harmonic": 26, "four_phonon_percent_of_heat_carrying_phonons_scattering": 10, "tunnelling_percent_of_conductivity": 9}, "structure": {"cell": {"a": 10.043, "c": 5.794}, "sites": [["Rb", "8i", 0.3144, 0, 0], ["Ag", "8h", 0.3549, 0.3549, 0], ["O", "8j", 0.2111, 0.5, 0]], "relaxed_in": "r²SCAN", "starting_structure": "a measured one from the Crystallography Open Database"}, "ground_state": {"method": "r²SCAN", "program": "dft", "energy_above_hull_meV_per_atom": 0, "magnetic_order": "none"}, "notes_on_the_results": {"notes": ["The conductivity would be 11% higher without four-phonon scattering, and unchanged in the relaxation-time approximation.", "Our own correction for the longest sound waves, which phono3py's mesh samples poorly, gives 10% of the conductivity.", "The grains' walls are taken to scatter every phonon. The conductivity in grains includes 0.16 W/(m K) of tunnelling, which was calculated again with the walls' scattering added to the modes' widths. The values by axis within one grain include tunnelling.", "Tunnelling isn't calculated again for the mean values without four-phonon scattering and with one isotope of each element, but is held at 0.16 W/(m K).", "By the fitted force constants, the lowest optical mode at Γ is 41 cm⁻¹, moving the atoms mostly along c, with 60% of its kinetic energy on Ag and 31% on Rb; and the lowest mode of the waves that double the cell, at q = (1/2, 1/2, 0), is 25 cm⁻¹, moving the atoms mostly along c, with 48% of its kinetic energy on Rb, 41% on Ag and 10% on O. Under 40 cm⁻¹ the fit can be off by tens of cm⁻¹, and can hide a weak instability. A mode can be low because its atoms are heavy, so these shares needn't show which atom is held most loosely.", "A separate calculation of its harmonic spectrum, by frozen waves, found no imaginary mode at its own wavevectors."]}, "run_times": {"this_property": ["Drawing of randomly displaced supercells: 1 s on 4 vCPUs (AMD EPYC).", "r²SCAN single point, 72 runs: from 9 s (36 atoms, 9 k-points) to 33 s (60 atoms, 2×2×2 k-mesh) on 16 vCPUs, summing to 20 min.", "r²SCAN single point, 8 runs (36 atoms): from 24 s (6 k-points) to 33 s (2×2×2 k-mesh) on 4 vCPUs (AMD EPYC), summing to 3.5 min.", "r²SCAN DFPT permittivity and Born charges with their ground state (12 atoms, 48 k-points, further k-points of its own for the field's response): 15 s on 16 vCPUs (AMD EPYC).", "phono3py and FourPhonon, phonon Boltzmann transport with three-phonon scattering and randomly sampled four-phonon processes, after a fit of force constants to given forces (12 atoms, 550 three-phonon q-points): 2.0 min on 16 vCPUs (AMD EPYC).", "Together these used 6.2 vCPU-hours."]}}